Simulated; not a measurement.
{"material": "I4/mcm Nb₅Si₃(110) on P6/mmm NbAu₂(10-10)", "family": "joints between two conductors", "design": {"substrate": "NbAu2", "film": "Nb5Si3", "fit": 1}, "method": "One abrupt interface between two stoichiometric slabs in vacuum, at 0 K, with the film strained to the substrate. Indices are on the axes of each space group's standard setting. Each crystal was relaxed beforehand in r²SCAN+rVV10 in VASP. The learned potential PET-MAD ranked its faces and endings, and with D3 chose the arrangement, and but for magnetic metals and some other magnets set the film's thinning and inner displacements and each slab's far face, which DFT holds as they are. r²SCAN+rVV10 in our DFT code (PAW, 480 eV, dipole correction) relaxed up to 6 Å on each side of the interface, and the same atoms of each slab alone, for up to three pairs of endings. The values are those of the pair with the highest work of separation less the cost of its two cuts, which is the potential's less what the bare slabs gain in DFT.", "check_against_measurements": {"summary": "The works were compared with published values for 30 pairs. The 6 pairs of solid elements, whose values rest on estimated surface energies, were 0.27 J/m² off (root mean square), but the 24 of a metal on a carbide, nitride or boride, mostly measured as liquid drops and then raised by 28% (the median by which the solid metals' calculated surface energies exceed their liquids' measured surface tensions), were 1.3 J/m² too high on average, and their differences hardly beat predicting none (1.15 against 1.26 J/m²). The work functions of 41 faces, nearly all of elements, were 0.31 eV off, and 0.11 eV too low on average. Works between other compounds, and the distance, are unchecked. About a fifth of the library was added after this comparison: most of its magnets, ordered alloys and semimetals, every crystal of over 24 atoms, and those with Pr, Nd or a noble gas.", "properties": {"work of separation": {"bar": "missed, with an error in a change of 1.18 J/m², against a bar of 0.45 and 1.44 for predicting no change", "least_change_taken_as_resolved": "1.45 J/m²"}, "contact potential": {"bar": "missed, with an error in a change of 0.41 eV, against a bar of 0.30 and 0.82 for predicting no change", "least_change_taken_as_resolved": "0.45 eV"}}}, "warnings": ["Nothing tests how far the two crystals would react in time, or whether this interface could be grown. Other faces, endings or oxygen contents can give very different values."], "caution": "Some of these results are doubtful; see the notes after them.", "substrate": {"formula": "NbAu2", "space_group": "P6/mmm", "lattice_lengths_A": [4.65, 4.65, 2.733], "face": "(10-10)", "cells_in_the_ending": 1, "outer_planes_before_relaxing": "Nb, Au at 1.3 Å, Au at 2.7 Å", "on_the_relaxed_bare_face": "each element's outermost atom lies at a depth of 0.0 Å for Nb and 0.9 Å for Au", "bare_work_function_eV": 4.08}, "film": {"formula": "Nb5Si3", "space_group": "I4/mcm", "lattice_lengths_A": [10.031, 10.031, 5.051], "face": "(110)", "cells_in_the_ending": 1, "outer_planes_before_relaxing": "Nb₂, Nb₂Si at 1.0 Å, Si₂ at 2.1 Å", "on_the_relaxed_bare_face": "each element's outermost atom lies at a depth of 0.0 Å for Nb and 0.6 Å for Si", "note": "The lattice lengths are the unstrained crystal's, and the bare levels the strained film's.", "bare_work_function_eV": 4.1}, "fit": "3 cells of Nb₅Si₃(110) on 8 of NbAu₂(10-10), with [1-11] along [1-216], in 101.7 Å² and 168 atoms; the film is strained by −0.8% and −4.7% in the plane and +1.8% along its normal", "values": {"work_of_separation_J_per_m2": 4.4, "shortest_distance_across_A": 2.45, "contact_potential_eV": 0.02}, "standard_errors": {"work_of_separation_J_per_m2": 0.12, "contact_potential_eV": 0.36, "shortest_distance_across_A": 0.04}, "definitions": {"work_of_separation_J_per_m2": "The energy to part the interface into two relaxed slabs, with the film still strained.", "shortest_distance_across_A": "The shortest distance between an atom of the substrate and one of the film.", "contact_potential_eV": "The film's work function less the substrate's, on the bare faces that join.", "standard_errors": "Rough allowances for tied endings, a field in a slab, charge in r²SCAN's bands or a semimetal's gap on the k-mesh. They aren't statistical, and leave out the method's own error."}, "search": ["the learned potential PET-MAD, with D3's dispersion, relaxed 72 placings of 9 pairs of endings, and has a work of separation of 4.78 J/m² for this one", "NbAu₂ ends, before relaxing and in one cell of its face, in Nb, Au at 1.3 Å, Au at 2.7 Å", "Nb₅Si₃ ends, before relaxing and in one cell of its face, in Nb₂, Nb₂Si at 1.0 Å, Si₂ at 2.1 Å"], "other_endings": ["in the same DFT with NbAu₂ ending in Au, Nb at 1.3 Å, Au at 2.7 Å, which ranks 0.16 J/m² behind: contact potential −1.31 eV and work of separation 4.08 J/m², with a bare work function of 5.41 eV for NbAu₂ and Si–Au nearest across (its joined cell's furthest atom, of Au, moved 1.45 Å; less sure, for a rearranged joined cell)", "in the same DFT with Nb₅Si₃ ending in Si₂, Nb₂Si at 1.1 Å, Nb₂ at 2.1 Å, which ranks 0.25 J/m² behind: contact potential +0.75 eV and work of separation 4.15 J/m², with a bare work function of 4.83 eV for Nb₅Si₃ and Si–Au nearest across (its joined cell's furthest atom, of Nb, moved 2.10 Å; less sure, for a rearranged joined cell)", "another pair of endings ties with the first, in this ranking or in the potential's alone, so its values could have come first"], "bonding": "shortest distance across 2.45 Å (Si–Au, the film's atom first); contacts within 1.17 times their covalent radii and 0.7 Å of both atoms' shortest: Si–Au 1.0 per nm² at 2.45 Å, Nb–Nb 20.7 per nm² at 2.54–3.30 Å, Si–Nb 2.0 per nm² at 2.66–3.07 Å, Nb–Au 9.8 per nm² at 2.87–3.28 Å", "structure": {"cell_A": [[5.467, 4.65, 0.0], [-10.934, 9.301, 0.0], [0.0, 0.0, 38.4]], "symbols": "Au Au Nb Au Au Nb Au Au Nb Au Au Nb Au Au Nb Au Au Nb Au Au Nb Au Au Nb Au Au Nb Au Au Nb Au Au Nb Au Au Nb Au Au Nb Au Au Nb Au Au Nb Au Au Nb Au Au Nb Au Au Nb Au Au Nb Au Au Nb Au Au Nb Au Au Nb Au Au Nb Au Au Nb Nb Nb Si Si Nb Nb Si Nb Nb Si Si Nb Nb Si Nb Nb Nb Nb Si Si Nb Nb Si Nb Nb Si Si Nb Nb Si Nb Nb Nb Nb Si Si Nb Nb Si Nb Nb Si Si Nb Nb Si Nb Nb Nb Nb Si Si Nb Nb Si Nb Nb Si Si Nb Nb Si Nb Nb Nb Nb Si Si Nb Nb Si Nb Nb Si Si Nb Nb Si Nb Nb Nb Nb Si Si Nb Nb Si Nb Nb Si Si Nb Nb Si Nb Nb", "substrate_atoms": 72, "positions_from_the_learned_potential_A": [[-6.82, 9.3, 6.65], [-6.83, 11.63, 8.02], [-8.2, 9.31, 9.3], [-6.83, 11.63, 10.69], [4.1, 4.65, 11.98], [-8.16, 11.64, 13.25], [-6.93, 9.19, 14.62], [-7.17, 11.62, 15.97], [-8.26, 8.95, 17.57], [-4.09, 4.65, 6.65], [-4.1, 6.98, 8.02], [-5.46, 4.66, 9.3], [-4.1, 6.98, 10.69], [-4.1, 9.3, 11.98], [-5.47, 6.96, 13.35], [-4.1, 4.73, 14.65], [-4.11, 6.95, 16.3], [0.01, 9.24, 17.37], [-4.09, 9.3, 6.65], [-4.1, 11.63, 8.02], [-5.46, 9.31, 9.3], [-4.1, 11.63, 10.69], [-9.57, 9.3, 11.98], [-5.49, 11.61, 13.36], [-4.12, 9.2, 14.65], [-4.07, 11.62, 15.95], [-5.66, 9.57, 16.98], [-1.36, 4.65, 6.65], [-1.36, 6.98, 8.02], [-2.73, 4.66, 9.3], [-1.37, 6.98, 10.69], [-1.37, 9.3, 11.98], [-2.73, 6.98, 13.35], [-1.28, 4.75, 14.61], [-1.41, 7.01, 16.26], [-2.53, 4.41, 16.97], [-1.36, 9.3, 6.65], [-6.83, 6.98, 8.02], [-2.73, 9.31, 9.3], [-6.83, 6.98, 10.69], [-6.83, 9.3, 11.98], [-2.81, 11.6, 13.34], [-1.37, 9.3, 14.69], [-6.79, 6.92, 16.27], [-2.85, 9.34, 17.29], [-9.56, 9.3, 6.65], [1.37, 2.33, 8.02], [0.0, 0.0, 9.3], [1.37, 2.33, 10.69], [1.37, 4.65, 11.98], [-0.05, 2.33, 13.25], [-9.58, 9.56, 14.75], [1.39, 2.29, 17.33], [-5.48, 13.64, 17.15], [1.38, 4.65, 6.65], [1.37, 6.98, 8.02], [0.0, 4.66, 9.3], [1.37, 6.98, 10.69], [-4.1, 4.65, 11.98], [0.07, 7.0, 13.35], [1.38, 4.4, 14.76], [1.34, 6.99, 15.98], [0.09, 4.95, 17.55], [4.11, 4.65, 6.65], [-1.36, 2.33, 8.02], [2.74, 4.66, 9.3], [-1.37, 2.33, 10.69], [-1.37, 4.65, 11.98], [-2.72, 2.34, 13.36], [4.1, 4.67, 14.62], [-1.01, 2.35, 15.99], [2.76, 4.97, 17.15], [-9.09, 10.53, 31.68], [0.93, 3.5, 31.68], [2.57, 5.47, 31.75], [-1.62, 3.91, 31.74], [3.67, 3.19, 30.38], [-0.89, 1.53, 30.38], [1.39, 2.36, 29.38], [-0.8, 4.24, 29.21], [1.76, 5.14, 29.21], [-2.25, 2.37, 28.23], [4.12, 4.69, 28.23], [2.7, 2.82, 27.14], [0.08, 1.91, 27.14], [0.48, 4.69, 26.98], [-1.82, 3.85, 26.1], [2.78, 5.53, 26.09], [0.94, 3.54, 24.6], [-9.09, 10.49, 24.61], [3.49, 3.16, 24.61], [-0.71, 1.56, 24.6], [2.77, 5.51, 23.14], [-1.83, 3.87, 23.13], [0.48, 4.68, 22.28], [0.08, 1.92, 22.07], [2.69, 2.79, 22.05], [4.12, 4.68, 20.99], [-2.27, 2.35, 21.05], [1.76, 5.09, 20.02], [-0.89, 4.31, 20.05], [1.33, 2.44, 19.78], [-0.99, 1.63, 18.89], [-7.19, 12.36, 18.89], [0.02, 5.88, 31.68], [-0.89, 8.15, 31.68], [-4.72, 5.47, 31.75], [-3.44, 8.56, 31.74], [-3.62, 3.19, 30.38], [-2.71, 6.18, 30.38], [-0.43, 7.01, 29.38], [-2.62, 8.89, 29.21], [-5.53, 5.14, 29.21], [-4.08, 7.02, 28.23], [-3.16, 4.69, 28.23], [0.88, 7.47, 27.14], [-1.74, 6.56, 27.14], [-1.34, 9.34, 26.98], [-3.64, 8.5, 26.1], [-4.51, 5.53, 26.09], [-0.89, 8.19, 24.6], [0.02, 5.84, 24.61], [1.67, 7.81, 24.61], [-2.53, 6.22, 24.6], [-4.52, 5.52, 23.14], [-3.63, 8.51, 23.14], [-1.35, 9.34, 22.29], [-1.72, 6.56, 22.03], [0.84, 7.45, 22.03], [-3.21, 4.69, 21.02], [-4.06, 7.02, 21.03], [-5.53, 5.13, 20.07], [-2.6, 8.9, 20.02], [-0.47, 7.04, 19.54], [-2.83, 6.21, 18.86], [-3.55, 3.09, 18.92], [-1.8, 10.53, 31.68], [-8.18, 8.15, 31.68], [-6.54, 10.12, 31.75], [-5.26, 13.21, 31.74], [-5.44, 7.84, 30.38], [-4.53, 10.83, 30.38], [-7.72, 7.01, 29.38], [-9.91, 8.89, 29.21], [-7.35, 9.79, 29.21], [-5.9, 11.67, 28.23], [-4.99, 9.34, 28.23], [-6.41, 7.47, 27.14], [-3.56, 11.21, 27.14], [-8.63, 9.34, 26.98], [-5.46, 13.16, 26.1], [-6.34, 10.18, 26.09], [-8.17, 8.19, 24.6], [-1.8, 10.49, 24.61], [-5.62, 7.81, 24.61], [-4.36, 10.87, 24.6], [-6.32, 10.17, 23.13], [-5.46, 13.16, 23.14], [-8.63, 9.34, 22.28], [-3.52, 11.24, 22.02], [-6.42, 7.47, 22.02], [-4.93, 9.34, 21.02], [-5.88, 11.69, 21.04], [-7.25, 9.7, 20.04], [-9.92, 8.98, 20.02], [-7.68, 6.97, 19.52], [-4.61, 10.94, 18.92], [-5.3, 7.8, 18.87]], "relaxed_positions_A": [[-6.82, 9.3, 6.65], [-6.83, 11.63, 8.02], [-8.2, 9.31, 9.3], [-6.83, 11.63, 10.69], [4.1, 4.65, 11.98], [-8.19, 11.64, 13.32], [-6.92, 9.23, 14.62], [-7.14, 11.63, 15.98], [-8.26, 8.7, 17.63], [-4.09, 4.65, 6.65], [-4.1, 6.98, 8.02], [-5.46, 4.66, 9.3], [-4.1, 6.98, 10.69], [-4.1, 9.3, 11.98], [-5.47, 6.94, 13.39], [-4.1, 4.69, 14.67], [-4.09, 6.93, 16.29], [-0.01, 9.26, 17.4], [-4.09, 9.3, 6.65], [-4.1, 11.63, 8.02], [-5.46, 9.31, 9.3], [-4.1, 11.63, 10.69], [-9.57, 9.3, 11.98], [-5.48, 11.62, 13.38], [-4.13, 9.19, 14.65], [-4.14, 11.59, 15.96], [-5.71, 9.53, 17.04], [-1.36, 4.65, 6.65], [-1.36, 6.98, 8.02], [-2.73, 4.66, 9.3], [-1.37, 6.98, 10.69], [-1.37, 9.3, 11.98], [-2.73, 6.96, 13.4], [-1.3, 4.69, 14.63], [-1.38, 6.96, 16.3], [-2.5, 4.43, 17.04], [-1.36, 9.3, 6.65], [-6.83, 6.98, 8.02], [-2.73, 9.31, 9.3], [-6.83, 6.98, 10.69], [-6.83, 9.3, 11.98], [-2.75, 11.59, 13.4], [-1.38, 9.22, 14.69], [-6.78, 6.88, 16.16], [-2.89, 9.32, 17.29], [-9.56, 9.3, 6.65], [1.37, 2.33, 8.02], [0.0, 0.0, 9.3], [1.37, 2.33, 10.69], [1.37, 4.65, 11.98], [-0.0, 2.33, 13.32], [-9.58, 9.48, 14.75], [1.51, 2.08, 17.43], [-5.52, 13.67, 17.16], [1.38, 4.65, 6.65], [1.37, 6.98, 8.02], [0.0, 4.66, 9.3], [1.37, 6.98, 10.69], [-4.1, 4.65, 11.98], [0.02, 6.99, 13.4], [1.38, 4.52, 14.71], [1.38, 6.98, 16.07], [0.13, 4.71, 17.48], [4.11, 4.65, 6.65], [-1.36, 2.33, 8.02], [2.74, 4.66, 9.3], [-1.37, 2.33, 10.69], [-1.37, 4.65, 11.98], [-2.73, 2.33, 13.4], [4.1, 4.68, 14.63], [-0.95, 2.33, 16.05], [2.73, 4.88, 17.18], [-9.11, 10.61, 31.75], [0.91, 3.58, 31.75], [2.55, 5.55, 31.82], [-1.64, 3.99, 31.82], [3.65, 3.27, 30.45], [-0.91, 1.61, 30.45], [1.37, 2.44, 29.45], [-0.82, 4.32, 29.28], [1.74, 5.22, 29.28], [-2.27, 2.44, 28.3], [4.1, 4.77, 28.3], [2.68, 2.9, 27.21], [0.06, 1.98, 27.21], [0.46, 4.77, 27.05], [-1.84, 3.93, 26.17], [2.75, 5.6, 26.17], [0.92, 3.62, 24.68], [-9.11, 10.57, 24.68], [3.47, 3.24, 24.68], [-0.73, 1.64, 24.68], [2.76, 5.57, 23.18], [-1.85, 3.95, 23.19], [0.45, 4.76, 22.32], [0.04, 2.01, 22.12], [2.68, 2.84, 22.05], [4.1, 4.77, 21.03], [-2.27, 2.46, 21.1], [1.75, 5.25, 20.07], [-0.92, 4.42, 20.05], [1.19, 2.72, 19.78], [-1.02, 1.69, 18.93], [-7.2, 12.38, 18.96], [0.0, 5.96, 31.75], [-0.91, 8.23, 31.75], [-4.74, 5.55, 31.82], [-3.46, 8.64, 31.82], [-3.64, 3.27, 30.45], [-2.73, 6.26, 30.45], [-0.45, 7.09, 29.45], [-2.64, 8.97, 29.28], [-5.55, 5.22, 29.28], [-4.1, 7.1, 28.3], [-3.19, 4.77, 28.3], [0.86, 7.55, 27.21], [-1.76, 6.64, 27.21], [-1.36, 9.42, 27.05], [-3.66, 8.58, 26.17], [-4.53, 5.6, 26.17], [-0.91, 8.27, 24.68], [0.0, 5.92, 24.68], [1.65, 7.89, 24.68], [-2.55, 6.3, 24.68], [-4.54, 5.6, 23.2], [-3.66, 8.59, 23.2], [-1.38, 9.43, 22.34], [-1.74, 6.65, 22.08], [0.83, 7.51, 22.08], [-3.23, 4.77, 21.07], [-4.08, 7.09, 21.1], [-5.55, 5.18, 20.13], [-2.62, 8.97, 20.05], [-0.51, 7.14, 19.56], [-2.88, 6.28, 18.92], [-3.56, 3.13, 18.95], [-1.82, 10.61, 31.75], [-8.2, 8.23, 31.75], [-6.56, 10.2, 31.82], [-5.28, 13.29, 31.82], [-5.46, 7.92, 30.45], [-4.55, 10.91, 30.45], [-7.74, 7.09, 29.45], [-9.93, 8.97, 29.28], [-7.37, 9.87, 29.28], [-5.92, 11.75, 28.3], [-5.01, 9.42, 28.3], [-6.43, 7.55, 27.21], [-3.58, 11.29, 27.21], [-8.65, 9.42, 27.05], [-5.48, 13.23, 26.17], [-6.36, 10.26, 26.17], [-8.2, 8.27, 24.68], [-1.82, 10.57, 24.68], [-5.64, 7.89, 24.68], [-4.38, 10.95, 24.68], [-6.34, 10.26, 23.17], [-5.48, 13.26, 23.19], [-8.64, 9.41, 22.31], [-3.54, 11.34, 22.07], [-6.44, 7.56, 22.08], [-4.94, 9.42, 21.05], [-5.87, 11.79, 21.09], [-7.24, 9.77, 20.07], [-9.93, 9.19, 20.01], [-7.67, 6.99, 19.59], [-4.62, 11.04, 18.95], [-5.29, 7.81, 18.93]], "largest_force_eV_per_A": 0.078}, "notes_on_the_results": {"warnings": ["The joined cell has rearranged, moving an atom of Au in NbAu₂ by 1.5 Å, and another search could end elsewhere."]}, "run_times": ["structure search with the learned potential PET-MAD and D3 (168 atoms): 620 s on 16 vCPUs (AMD EPYC).", "r²SCAN+rVV10 relaxation of a slab in our DFT code, 7 runs (72 to 168 atoms): 68 to 832 s each on 16 vCPUs (AMD EPYC, Intel Xeon).", "r²SCAN+rVV10 single point of a slab in our DFT code, 7 runs (72 to 168 atoms): 37 to 571 s each on 16 vCPUs (Intel Xeon)."]}